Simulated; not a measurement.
{"formula": "Zn2SnSiP4", "space_group": "I-4", "property": "electric field gradients and quadrupole couplings", "method": {"name": "r²SCAN", "program": "dft", "known_error": "In our tests on 74 crystals, 83 quadrupole couplings of various elements lay typically 10% from the measured ones, and within 25% four times in five, though small ones can be far off."}, "notes": ["The gradients are for atoms at rest. Vzz is the tensor's principal value of largest size. A coupling is the size of eQVzz/h, for the isotope's tabulated quadrupole moment Q (Stone, IAEA, INDC(NDS)-0833, 2021). A site's number counts its element's sites in the structure's order.", "Spin–orbit coupling is left out, which can move the gradients at and beside Sn. In our tests it moved some heavy elements' by next to nothing, and Bi's in Bi₂Se₃ by over half.", "The remaining notes are on the crystal's structure and ground state.", "The gap in r²SCAN is typically 20 to 30% too narrow, by our tests."], "caution": "Some of these results are doubtful; see the notes after them.", "values": {"sites": {"Zn1": {"Vzz_1e21_V_per_m2": -1.07, "asymmetry": 0.0, "Vzz_axis": "along c", "isotope": "67Zn", "quadrupole_coupling_size_MHz": 3.14, "highest_NQR_line_MHz": 0.943}, "Zn2": {"Vzz_1e21_V_per_m2": 2.35, "asymmetry": 0.0, "Vzz_axis": "along c", "isotope": "67Zn", "quadrupole_coupling_size_MHz": 6.94, "highest_NQR_line_MHz": 2.08}, "Sn": {"Vzz_1e21_V_per_m2": -1.27, "asymmetry": 0.0}, "Si": {"Vzz_1e21_V_per_m2": 0.22, "asymmetry": 0.0}, "P": {"Vzz_1e21_V_per_m2": -5.91, "asymmetry": 0.85}}}, "structure": {"cell": {"a": 5.512, "c": 10.902}, "sites": [["Zn", "2a", 0, 0, 0], ["Zn", "2c", 0, 0.5, 0.25], ["Sn", "2b", 0, 0, 0.5], ["Si", "2d", 0, 0.5, 0.75], ["P", "8g", 0.2284, 0.2482, 0.8667]], "relaxed_in": "r²SCAN", "starting_structure": "a calculated one from the Open Quantum Materials Database"}, "ground_state": {"method": "r²SCAN", "program": "dft", "energy_above_hull_meV_per_atom": 9, "magnetic_order": "none"}, "notes_on_the_results": {"notes": ["Where the asymmetry is near 1, Vzz's sign and axis say little."]}, "run_times": {"this_property": ["r²SCAN single point with electric field gradients (8 atoms, 245 k-points): 8 s on 4 vCPUs (AMD EPYC)."]}}